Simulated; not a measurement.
{"formula": "NbVZn4", "space_group": "F-43m", "property": "orbital make-up of the electronic states", "method": {"name": "r²SCAN, with Löwdin's projections of the states", "program": "our DFT code", "known_error": "In our tests on 61 crystals, our DFT code and VASP agreed within 0.05 eV on a centre and 1 point on a share nine times in ten, but another choice of orbitals often changes a share by 10 to 60% of itself, and typically moves a centre by 0.1 eV, or by 0.3 for an early metal's d and 0.7 for a metal's p."}, "notes": ["Our DFT code projects the states on free atoms' orbitals, made orthogonal by Löwdin's method, and our own script averages over energy, so counts and shares are approximate.", "A shell's centre is the mean energy of the middle 80% of its filled states, over all its element's atoms, and its marks are the means around their 10% and 90% points. Its count includes its share of the bonds, so a formally empty shell has one too.", "In our tests against measurement (in arXiv:1505.05245 and arXiv:2007.11150), r²SCAN put the d states of Zn and Cd 1.6 to 3.2 eV too high.", "Energies are from the Fermi level, and states are counted down to −17 eV. A shell may have gaps between its marks, so its centre is a mean and needn't be a level. Weight in a distant band can pull a mark far out, and the centre too.", "Densities of states are of both spins, and are converged to about 5%, except beside narrow peaks and in dips. Those at the Fermi level are averaged over about 0.1 eV, so beside a steep edge they take in its tail.", "The rest of the states lies in shells that aren't named, such as most elements' outer s, or in no orbital, as between the atoms. Most metals' empty p shells aren't projected on, so their neighbours' counts and shares take in part of that weight.", "The remaining notes are on the crystal's structure and ground state.", "r²SCAN can give a metal moments that are too large, or that the real one lacks, and can choose the wrong order."], "structure": {"cell": {"a": 6.994}, "sites": [["Nb", "4a", 0, 0, 0], ["V", "4c", 0.25, 0.25, 0.25], ["Zn", "16e", 0.6247, 0.6247, 0.6247]], "relaxed_in": "r²SCAN", "starting_structure": "a calculated one from the Alexandria database"}, "values": {"filled_shells": {"Nb 4d": {"electrons_per_atom": 4.9, "centre_eV": -1.57, "lower_mark_eV": -5.3, "upper_mark_eV": -0.2}, "V 3d": {"electrons_per_atom": 4.1, "centre_eV": -1.0, "lower_mark_eV": -3.2, "upper_mark_eV": -0.2}, "Zn 3d": {"electrons_per_atom": 9.9, "centre_eV": -7.45, "lower_mark_eV": -8.2, "upper_mark_eV": -6.8}}, "states_at_the_fermi_level_per_eV_per_atom": 0.8, "mean_states_per_eV_per_atom_in_ranges_from_the_fermi_level": {"−1.5 to 0 eV": 0.88, "−0.3 to 0 eV": 1.05, "0 to 0.3 eV": 0.4, "0 to 1.5 eV": 0.35}, "shares_at_the_fermi_level_percent": {"Nb 4d": 38, "V 3d": 35, "Zn 3d": 2, "the rest": 25}, "states_at_the_fermi_level_per_eV_per_atom_of_its_element": {"Nb 4d": 1.8, "V 3d": 1.68, "Zn 3d": 0.02}}, "ground_state": {"method": "r²SCAN", "program": "our DFT code", "energy_above_hull_meV_per_atom": 60, "magnetic_order": "ferrimagnetic"}, "notes_on_the_results": {"notes": ["Within 1.5 eV of the Fermi level the density of states, per eV and atom and averaged over about 0.1 eV, is highest (1.35) at −0.90 eV. It stays above half of that from −1.23 to −0.68 eV. Within 1.5 eV of the Fermi level it is lowest (0.21) at +0.85 eV."]}, "run_times": {"this_property": ["Our DFT code, r²SCAN single point with density of states (6 atoms, 9×9×9 k-mesh, 16×16×16 k-mesh for the density of states, spin-polarised): 71 s on 4 vCPUs (AMD EPYC)."]}}